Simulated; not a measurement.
{"material": "amorphous SiO₂/largely crystalline HfO₂ with an oxide layer of 75% Mg and 25% Ta", "family": "dipole layers between amorphous silica and largely crystalline hafnia", "design": {"dopant": "Mg", "codopant": "Ta", "share": 25}, "added_cations_1e14_per_cm2": {"Mg": 5.44, "Ta": 1.81}, "method": "Learned potentials made this structure. NEP89 quenched the two films, and PET-MAD relaxed them, and then, with every mass set to 25 u, melted the middle of the stack at 5000 K, held it at 3200 K for 4.5 ps, cooled it to 1400 K in 9 ps and then to 100 K, and relaxed it. r²SCAN at 500 eV (PAW, Γ point, dipole correction) then relaxed it for up to 12 steps, towards 0.12 eV/Å. Atoms tagged 0 stayed where the potentials put them, and those tagged 2 moved as one body. The undoped stacks' and crystalline oxides' values were calculated beforehand in the DFT code, with the same PAW files. A threshold shift is the vacuum step of a blank, which is the same stack with a layer of HfO₂, less this stack's.", "check_against_measurements": "This method missed its check: for six elements, differences between mean shifts were 0.32 V off, where 0.25 was allowed and predicting no change gives 0.44. That supports a large change's direction, and not its size. The other quantities are unchecked.", "limits": "There is no silicon channel, gate metal or fixed charge, and the layer was put at the interface by hand. The potentials have no explicit long-range electrostatics. PET-MAD's energies favour large dipoles more than r²SCAN's do, so it probably exaggerates differences between layers. The slab's free faces can set its gap. The melt's height is fixed by an assumed volume for each oxide, which the added thickness mostly repeats.", "note": "This is one small glass. Its step scatters from glass to glass by 0.6 to 1.2 V, depending on the layer, so only the mean of many is a prediction. A state's shares are as the DFT code divides it among the atoms, and another division would give other shares.", "zero_of_the_shifts": "The blank only adds HfO₂ to HfO₂, which should shift nothing, yet its vacuum step lies 0.26 ± 0.05 V from that of the stack with no layer, for an unknown cause. So the zero of these shifts is unsure by about that much, and those from the blank were mostly more negative than the measured ones.", "threshold_shift_of_all_cells_V": {"mean": -0.267, "standard_error": 0.081, "cells": 128, "mean_from_the_stack_with_no_layer": -0.003}, "r2SCAN": {"vacuum_step_hafnia_less_silica_eV": -0.93, "slab_gap_eV": 4.342, "highest_filled_state_shares": {"O": 0.95, "Si": 0.0, "Hf": 0.04, "Mg": 0.01, "Ta": 0.0}, "lowest_empty_state_shares": {"O": 0.41, "Si": 0.01, "Hf": 0.49, "Mg": 0.05, "Ta": 0.04}, "threshold_shift_V": -0.466, "largest_force_left_eV_per_angstrom": 0.928, "dopants": {"Mg": {"effective_coordination_number": 4.24, "oxygen_bond_angstrom": 2.025, "share_of_its_oxygens_on_Si": 0.12, "share_of_its_oxygens_on_Hf": 0.88}, "Ta": {"effective_coordination_number": 5.3, "oxygen_bond_angstrom": 1.96, "share_of_its_oxygens_on_Si": 0.33, "share_of_its_oxygens_on_Hf": 0.58}}, "Si_O_Si_bridges": 45, "oxygens_on_one_Si": 6, "O_O_bonds": 0}, "structure_from_the_learned_potentials": {"cell_angstrom": [10.5, 10.5, 29.0], "elements": "O O Si O Si O O O O O Si Si O O O O O O O Si O O Si O O O O O Si O O O O Si O Si O Si O O Si O O O Si O O O Si O Si Si Si Si Si O O O O O O O O O Si Si Si Si O Si O Si O O O Hf O O O O O O O Hf Hf O O O O O Hf Hf O O O O O O Hf Hf O O Hf O Hf O O Hf Hf O Hf Hf O O Hf O Hf O O Hf O O O O O O Hf O Hf O O Hf O O O Hf O Hf Hf O O Hf Hf O O O Mg Ta Mg O O Mg O O Mg O Mg O Mg O Ta O O", "tags": "1110110010000111110001001100101010111010100110110100000000110000011111112122121211122221112122111121111112211221122212222121222211221112112221121111111111111111111", "positions_angstrom": [[3.402, 3.403, 11.513], [10.286, 4.592, 9.783], [1.283, 0.679, 9.521], [2.556, 7.418, 8.927], [10.478, 1.252, 14.31], [3.596, 9.702, 16.248], [2.048, 0.667, 8.1], [3.734, 3.728, 6.166], [1.278, 9.632, 10.03], [0.396, 8.59, 7.882], [4.088, 7.032, 8.576], [5.14, 9.681, 7.047], [4.251, 5.845, 7.489], [0.885, 2.495, 14.981], [4.71, 8.325, 12.071], [8.277, 4.121, 12.473], [0.396, 7.211, 10.201], [1.098, 5.255, 11.9], [7.866, 5.01, 7.777], [4.957, 4.532, 6.851], [5.914, 10.472, 8.249], [8.351, 10.406, 9.308], [1.022, 4.642, 8.74], [4.654, 8.32, 7.786], [6.241, 10.206, 13.155], [6.356, 9.361, 10.541], [7.579, 8.41, 8.078], [7.849, 2.363, 8.516], [8.486, 2.505, 12.464], [9.134, 9.117, 6.005], [9.969, 1.982, 12.939], [1.551, 3.405, 7.828], [7.135, 4.402, 10.127], [1.189, 8.236, 9.23], [4.414, 0.605, 11.486], [10.41, 5.835, 10.877], [5.179, 0.924, 15.499], [7.139, 3.821, 8.596], [3.622, 5.952, 11.915], [9.204, 5.132, 5.634], [2.613, 4.829, 11.303], [6.347, 9.361, 5.972], [3.873, 10.435, 6.374], [2.335, 4.936, 9.69], [5.438, 9.81, 11.84], [7.524, 7.031, 5.891], [6.324, 6.068, 12.007], [10.358, 1.44, 9.334], [2.306, 0.413, 6.516], [2.056, 1.451, 10.703], [7.704, 5.474, 6.229], [7.001, 9.549, 9.072], [0.225, 5.644, 6.022], [2.143, 3.384, 6.286], [7.676, 8.526, 6.452], [5.615, 3.677, 8.067], [6.231, 4.824, 5.822], [2.024, 1.841, 5.783], [4.988, 6.759, 9.875], [8.313, 1.916, 10.991], [0.423, 7.21, 5.566], [0.58, 5.734, 7.616], [1.295, 9.807, 5.85], [1.266, 4.502, 5.457], [0.193, 8.676, 6.29], [4.943, 6.815, 11.498], [7.606, 5.198, 11.452], [8.747, 1.434, 9.526], [8.898, 6.192, 11.324], [2.51, 2.727, 14.52], [2.909, 1.742, 13.314], [3.266, 1.765, 11.718], [9.134, 6.818, 21.708], [7.618, 2.998, 19.205], [7.384, 9.57, 23.482], [5.637, 8.282, 23.102], [3.804, 0.118, 19.614], [2.139, 4.298, 21.518], [5.644, 10.427, 17.833], [3.888, 1.888, 23.541], [7.518, 5.657, 16.168], [3.901, 5.105, 19.814], [7.31, 2.087, 13.45], [9.14, 3.039, 23.106], [0.386, 0.454, 22.008], [5.642, 4.29, 21.522], [0.39, 1.888, 23.535], [3.714, 7.97, 19.353], [0.301, 0.164, 19.905], [3.176, 2.496, 15.971], [9.135, 8.282, 23.1], [9.017, 9.332, 19.404], [3.882, 9.572, 23.476], [7.386, 7.13, 23.529], [0.301, 2.846, 19.88], [0.378, 8.239, 19.141], [2.304, 5.069, 17.782], [7.213, 9.57, 15.579], [7.386, 5.699, 22.002], [7.103, 1.382, 18.106], [7.382, 5.435, 19.808], [5.193, 2.417, 18.377], [5.4, 9.165, 19.411], [9.069, 0.332, 17.909], [0.18, 7.129, 17.531], [3.883, 7.132, 23.528], [3.886, 4.327, 23.474], [2.017, 4.067, 19.509], [0.378, 1.413, 18.367], [0.382, 9.573, 23.473], [3.884, 5.701, 22.002], [7.351, 6.671, 18.055], [2.204, 7.481, 16.913], [7.39, 1.886, 23.543], [3.887, 0.454, 22.014], [0.388, 4.329, 23.47], [3.841, 6.492, 17.981], [5.64, 9.54, 21.524], [2.137, 6.82, 21.704], [5.64, 3.036, 23.109], [2.139, 1.568, 21.72], [2.277, 7.953, 14.306], [5.636, 6.814, 21.712], [7.272, 8.164, 19.595], [2.134, 9.544, 21.518], [9.138, 4.293, 21.519], [2.139, 3.04, 23.104], [5.639, 1.565, 21.727], [3.759, 1.051, 17.413], [5.592, 7.777, 17.624], [9.137, 1.568, 21.722], [7.388, 0.451, 22.015], [0.495, 5.404, 19.876], [8.779, 8.123, 17.613], [7.385, 0.221, 19.884], [2.135, 8.284, 23.098], [1.667, 0.151, 17.349], [5.782, 4.025, 19.444], [0.385, 5.703, 21.996], [7.391, 4.326, 23.477], [9.13, 9.543, 21.522], [9.33, 4.177, 19.402], [2.309, 6.144, 15.112], [0.387, 7.133, 23.524], [4.136, 6.046, 15.869], [2.268, 2.408, 18.336], [1.403, 3.678, 16.653], [1.864, 9.277, 15.594], [9.005, 9.609, 16.228], [5.593, 5.247, 17.897], [0.138, 8.566, 16.054], [5.462, 9.196, 16.236], [7.36, 2.051, 16.283], [9.186, 0.654, 15.015], [5.762, 5.03, 15.932], [1.114, 0.054, 14.377], [9.181, 4.644, 16.271], [10.082, 3.222, 17.488], [2.098, 9.307, 19.55], [0.506, 5.523, 15.893], [6.856, 0.783, 14.786], [2.586, 4.318, 14.25], [9.261, 5.677, 18.018]]}, "structure_after_r2SCAN": {"cell_angstrom": [10.5, 10.5, 29.0], "elements": "O O Si O Si O O O O O Si Si O O O O O O O Si O O Si O O O O O Si O O O O Si O Si O Si O O Si O O O Si O O O Si O Si Si Si Si Si O O O O O O O O O Si Si Si Si O Si O Si O O O Hf O O O O O O O Hf Hf O O O O O Hf Hf O O O O O O Hf Hf O O Hf O Hf O O Hf Hf O Hf Hf O O Hf O Hf O O Hf O O O O O O Hf O Hf O O Hf O O O Hf O Hf Hf O O Hf Hf O O O Mg Ta Mg O O Mg O O Mg O Mg O Mg O Ta O O", "tags": "1110110010000111110001001100101010111010100110110100000000110000011111112122121211122221112122111121111112211221122212222121222211221112112221121111111111111111111", "positions_angstrom": [[3.376, 3.253, 11.591], [10.282, 4.582, 9.77], [1.226, 0.667, 9.494], [2.556, 7.418, 8.927], [10.13, 0.717, 14.268], [3.235, 9.263, 15.865], [2.048, 0.667, 8.1], [3.734, 3.728, 6.166], [1.238, 9.63, 10.024], [0.396, 8.59, 7.882], [4.088, 7.032, 8.576], [5.14, 9.681, 7.047], [4.251, 5.845, 7.489], [0.575, 1.898, 14.994], [4.666, 8.196, 12.04], [8.178, 3.943, 12.511], [0.386, 7.19, 10.195], [1.105, 5.204, 11.892], [7.866, 5.01, 7.777], [4.957, 4.532, 6.851], [5.914, 10.472, 8.249], [8.35, 10.385, 9.301], [1.022, 4.642, 8.74], [4.654, 8.32, 7.786], [6.111, 10.054, 13.144], [6.328, 9.316, 10.525], [7.579, 8.41, 8.078], [7.849, 2.363, 8.516], [8.262, 2.308, 12.53], [9.134, 9.117, 6.005], [9.679, 1.586, 12.957], [1.551, 3.405, 7.828], [7.157, 4.377, 10.127], [1.189, 8.236, 9.23], [4.33, 0.472, 11.463], [10.427, 5.804, 10.885], [4.856, 0.747, 15.493], [7.139, 3.821, 8.596], [3.664, 5.777, 11.926], [9.204, 5.132, 5.634], [2.606, 4.696, 11.329], [6.347, 9.361, 5.972], [3.873, 10.435, 6.374], [2.344, 4.862, 9.712], [5.345, 9.683, 11.79], [7.524, 7.031, 5.891], [6.339, 5.998, 12.005], [10.299, 1.437, 9.363], [2.306, 0.413, 6.516], [1.996, 1.444, 10.647], [7.704, 5.474, 6.229], [7.001, 9.549, 9.072], [0.225, 5.644, 6.022], [2.143, 3.384, 6.286], [7.676, 8.526, 6.452], [5.615, 3.677, 8.067], [6.231, 4.824, 5.822], [2.024, 1.841, 5.783], [4.978, 6.703, 9.867], [8.101, 1.806, 11.009], [0.423, 7.21, 5.566], [0.58, 5.734, 7.616], [1.295, 9.807, 5.85], [1.266, 4.502, 5.457], [0.193, 8.676, 6.29], [4.938, 6.685, 11.49], [7.616, 5.095, 11.5], [8.686, 1.419, 9.556], [8.928, 6.068, 11.42], [2.121, 2.324, 14.447], [2.657, 1.368, 13.262], [3.166, 1.614, 11.726], [8.596, 5.818, 21.716], [7.089, 2.081, 19.192], [6.847, 8.57, 23.489], [5.1, 7.282, 23.11], [3.348, -0.823, 19.9], [1.601, 3.298, 21.526], [4.949, 9.722, 17.829], [3.351, 0.888, 23.548], [6.82, 4.748, 16.149], [3.367, 4.165, 19.839], [7.122, 1.951, 13.605], [8.603, 2.039, 23.114], [-0.152, -0.546, 22.015], [5.105, 3.29, 21.529], [-0.148, 0.888, 23.543], [3.203, 7.128, 19.321], [-0.161, -0.754, 19.856], [2.838, 2.219, 15.895], [8.598, 7.282, 23.108], [8.519, 8.421, 19.338], [3.344, 8.572, 23.484], [6.848, 6.13, 23.536], [-0.2, 1.958, 19.854], [-0.174, 7.345, 19.016], [1.61, 4.488, 17.902], [6.713, 9.353, 15.824], [6.848, 4.699, 22.01], [6.599, 0.505, 18.058], [6.868, 4.519, 19.774], [4.705, 1.667, 18.254], [4.872, 8.374, 19.401], [8.601, -0.456, 17.91], [-0.375, 6.347, 17.306], [3.346, 6.132, 23.536], [3.349, 3.327, 23.482], [1.477, 3.265, 19.513], [-0.071, 0.587, 18.365], [-0.156, 8.573, 23.48], [3.347, 4.701, 22.01], [6.807, 5.821, 17.955], [1.757, 6.879, 16.79], [6.853, 0.886, 23.551], [3.349, -0.546, 22.022], [-0.15, 3.329, 23.477], [3.278, 5.717, 17.927], [5.102, 8.54, 21.531], [1.599, 5.82, 21.712], [5.103, 2.036, 23.116], [1.602, 0.568, 21.728], [1.877, 7.398, 14.19], [5.098, 5.814, 21.719], [6.797, 7.269, 19.527], [1.596, 8.544, 21.526], [8.601, 3.293, 21.526], [1.602, 2.04, 23.112], [5.102, 0.565, 21.734], [3.322, 0.554, 17.131], [5.076, 7.033, 17.532], [8.599, 0.568, 21.73], [6.85, -0.549, 22.023], [-0.103, 4.494, 19.931], [8.228, 7.32, 17.43], [6.794, -0.697, 19.785], [1.598, 7.284, 23.105], [1.268, -0.53, 17.205], [5.268, 3.195, 19.446], [-0.152, 4.703, 22.004], [6.853, 3.326, 23.484], [8.593, 8.543, 21.529], [8.796, 3.323, 19.37], [1.84, 5.589, 14.984], [-0.151, 6.133, 23.532], [3.575, 5.251, 15.863], [1.793, 1.714, 18.215], [0.816, 3.097, 16.667], [1.425, 8.684, 15.502], [8.558, 8.973, 16.164], [5.001, 4.478, 17.946], [-0.328, 7.937, 15.938], [5.005, 8.545, 16.25], [7.076, 1.642, 16.374], [8.803, 0.135, 14.965], [5.066, 3.992, 16.001], [0.699, -0.526, 14.245], [8.271, 3.452, 16.333], [9.603, 2.41, 17.498], [1.573, 8.381, 19.585], [0.113, 4.895, 15.796], [6.563, 0.514, 14.823], [2.075, 3.852, 13.998], [8.723, 4.825, 17.917]]}, "run_times": ["melt and quench of 2 cells with the learned potential PET-MAD, 64 runs (163 atoms): 2,509 to 5,820 s each on 4 vCPUs (AMD EPYC, Intel Xeon).", "r²SCAN relaxation, 128 runs (163 atoms): 96 to 949 s each on 16 vCPUs (AMD EPYC, Intel Xeon).", "HSE06 single point, 4 runs (163 atoms): 372 to 1,101 s each on 16 vCPUs (AMD EPYC, Intel Xeon)."]}